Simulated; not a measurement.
{"formula": "Cr2Pd6Au", "space_group": "Fmmm", "property": "Bader charges", "method": {"name": "r²SCAN, with Bader's analysis of the density", "program": "our DFT code", "known_error": "In our tests on over 100 crystals, our DFT code's and VASP's mean charges of an element differed by 0.01 e in the median, and by about 0.3 e at most, in perchlorates, where our DFT code's match a calculation with all the electrons."}, "notes": ["Sites are numbered by element in the order of the structure's list, and are given only where an element's atoms differ by 0.05 e or more.", "A Bader charge is not an oxidation state: in a salt it's usually smaller, and in an alloy it also counts how the atoms share the space.", "Our own script averages the atoms' charges, and gives any maximum of the density on a bond between two like atoms of a non-metal or metalloid to those atoms.", "Electrons between the atoms, as in an electride, count as an atom's unless the density has a maximum there.", "The values leave out spin–orbit coupling.", "The remaining notes are on the crystal's structure and ground state.", "r²SCAN puts the magnetic metals Cr, Fe and Co too low in energy beside many of their compounds, so one that has been made can seem unstable, most of all where that element is among its competing phases.", "r²SCAN can give a metal moments that are too large, or that the real one lacks, and can choose the wrong order."], "values": {"mean_charges_e": {"Cr": 0.97, "Pd": -0.25, "Au": -0.43}, "charges_of_unlike_sites_e": {"Pd1": -0.18, "Pd2": -0.29}, "mean_basin_volumes_Å3": {"Cr": 10.8, "Pd": 16.0, "Au": 17.7}}, "structure": {"cell": {"a": 3.971, "b": 11.453, "c": 11.895}, "sites": [["Cr", "8i", 0, 0, 0.3332], ["Pd", "8h", 0, 0.3333, 0], ["Pd", "16m", 0, 0.1624, 0.1694], ["Au", "4a", 0, 0, 0]], "relaxed_in": "r²SCAN", "starting_structure": "a calculated one from the Alexandria database"}, "ground_state": {"method": "r²SCAN", "program": "our DFT code", "energy_above_hull_meV_per_atom": 19, "magnetic_order": "antiferromagnetic"}, "run_times": {"this_property": ["Our DFT code, r²SCAN single point with Bader charges (18 atoms, 324 k-points, spin-polarised): 56 s on 16 vCPUs (AMD EPYC)."]}}